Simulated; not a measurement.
{"conductor": "Rh (fcc)", "boundary": "Σ9 (114)[1-10] symmetric tilt boundary", "disorientation_deg": 38.9, "guest": "Ru", "series": ["The resistance that guests add to the Σ9 (114)[1-10] symmetric tilt boundary of Rh (fcc)", "The resistance that Ru adds to conductors' grain boundaries"], "method": "Landauer transmission at zero bias between two semi-infinite perfect crystals, from plane-wave PAW DFT in our DFT code, in r²SCAN, PBEsol and LAK (the meta-GGA of Lebeda, Aschebrock and Kümmel), all on one structure. The junction's potential comes from a slab of 120 atoms, with about 15 Å or more of each crystal, k-points that span 38 Å or more, a Gaussian smearing of 0.1 eV and no search for lower electronic states. Each crystal's potential comes from a bulk run of its own. The plane waves fade out smoothly around 450 eV in r²SCAN, 360 eV in PBEsol and 570 eV in LAK. The conductance per area, G, is averaged over the electrons' energies at 300 K, with the atoms at rest, and is summed over 539 inequivalent k-points in r²SCAN, which the program refined. With G₁ and G₂ the perfect crystals' ballistic conductances, the specific resistance is 1/G − (1/G₁ + 1/G₂)/2, a formula that takes the arriving electrons' directions to be randomised. 1 fΩ m² is 10⁻¹⁵ Ω m². Those sizes and methods are of the cell with 3.26 guests per nm². The clean boundary has the same cutoffs, in its own repeat.", "structure_found_by": "The clean boundary is flat, ordered and at 0 K. 1,774 trials on interatomic potentials, ranked by the learned potential PET-MAD, proposed its forms. r²SCAN relaxed the best in a periodic bicrystal, whose boundaries are about 12 Å apart, and this is the lowest that ended soundly, or the simplest that ties with it. It was then set between two perfect crystals at r²SCAN's lattice, which were held at the offset of that bicrystal's grains, and r²SCAN relaxed the 24 Å between them again, in a slab with about 7 Å or more of each. At 0.82 guests per nm², a learned potential proposed the guest's sites, r²SCAN relaxed 8 of them, and the lowest sound one was taken. Each denser cell starts from that site in a smaller repeat, with no new search, so it needn't be the lowest form at its coverage, and whether it would form wasn't calculated. Every cell was relaxed as a bicrystal with guests at one of its two boundaries, whose grains could part and slide, and then between perfect crystals as the clean one was. The guests are an ordered array, and not a random one. The dilute guest had no moment over 0.1 μB, so no cell has spin.", "tests": "On 15 ordered grain boundaries in 11 conductors, 25 Å of each crystal in the slab changed the resistance by at most 0.5%. Relaxing a region about 10 Å thicker around each of those boundaries changed its resistance by at most 2%. As a second code, SIESTA with TBtrans repeated 200 of our smaller ordered boundaries in PBEsol, on the same structures and by the same formula. Of those, 95 had a guest, and 183 were drawn at random. It gave no result on 2 more. Our DFT code's whole resistance differed from SIESTA's by a median 1.3%, and by at most 20%. In seven null tests, in which the guest was the host's own atom in a shaken supercell, the resistance came within 1.5% of the clean boundary's, and our margin for a real change is twice that. Without the refined run, what the guests add in the main method moved by a median 0.2% of the clean boundary's resistance, and by at most 3%, in 51 cells of 19 cases. A null test at copper's coherent twin was then 3.6% off, so without that run the margin is 7% at a boundary that reflects under a tenth.", "lab_check": "We found no usable measurement of what a known amount of an impurity adds to a boundary's resistance. On elemental metals' clean boundaries this method missed its lab check, as in earlier studies, since real polycrystals resisted up to several times as much.", "the_dilute_site": {"about": "In r²SCAN, PBEsol and RPBE, on r²SCAN's structures, scaled to each method's lattice, at a fixed length and at 0 K. A negative energy favours the boundary over the guest's lowest site in the bulk. In 20 tests, twice the area moved such an energy by about 0.04 eV on average (3 to 6% of the mean size), and by 0.2 eV at most. The lab check above isn't of these energies.", "sort": "in place of Rh", "distance_from_the_boundary's_plane_A": 1.06, "segregation_energy_eV": {"r²SCAN": -0.06, "PBEsol": -0.06, "RPBE": -0.04}}, "by_coverage": [{"guests_per_nm2": 0.82, "guests'_spacing_along_their_rows_and_between_those_A": [10.7, 11.3], "doubts": ["Some of these results are doubtful; see the notes after them."], "results": {"r²SCAN": {"specific_resistance_fOhm_m2": 0.416, "conductance_per_fOhm_m2": 1.194, "perfect_crystal's_ballistic_conductance_per_fOhm_m2": 2.38, "percent_of_channels_reflected": 49.7, "program's_estimate_of_the_k_sum's_error_in_the_conductance_percent": 0.8}, "PBEsol": {"specific_resistance_fOhm_m2": 0.426, "conductance_per_fOhm_m2": 1.175, "perfect_crystal's_ballistic_conductance_per_fOhm_m2": 2.35, "percent_of_channels_reflected": 50.1, "program's_estimate_of_the_k_sum's_error_in_the_conductance_percent": 0.9}, "LAK": {"specific_resistance_fOhm_m2": 0.407, "conductance_per_fOhm_m2": 1.211, "perfect_crystal's_ballistic_conductance_per_fOhm_m2": 2.39, "percent_of_channels_reflected": 49.3, "program's_estimate_of_the_k_sum's_error_in_the_conductance_percent": 0.9}}, "clean_boundary's_specific_resistance_fOhm_m2": {"r²SCAN": 0.41, "PBEsol": 0.419, "LAK": 0.399}, "added_resistance_fOhm_m2": {"r²SCAN": 0.007, "PBEsol": 0.007, "LAK": 0.008}, "added_as_percent_of_the_clean": {"r²SCAN": 2, "PBEsol": 2, "LAK": 2}, "agreement": "The change is within our margin of 3% in every method.", "in_r²SCAN": {"guest's_neighbours_within_1.25_times_its_shortest_bonds_A": {"Rh": [2.54, 2.56, 2.56, 2.67, 2.67, 2.68, 2.68, 2.78, 2.78, 2.84, 2.84, 2.88]}, "widening_over_the_clean_boundary_A": 0.0, "grains'_slide_from_the_start_A": 0.01, "largest_change_in_a_distance_under_3.5_A_from_the_start_A": 0.01, "guest's_Bader_charge_e": 0.24}, "notes_on_the_results": {"doubts": ["In r²SCAN and PBEsol and LAK this cell or the clean one lacks the second, refined self-consistent run, so their difference is less sure."]}}, {"guests_per_nm2": 3.26, "guests'_spacing_along_their_rows_and_between_those_A": [2.7, 11.4], "doubts": ["Some of these results are doubtful; see the notes after them."], "results": {"r²SCAN": {"specific_resistance_fOhm_m2": 0.442, "conductance_per_fOhm_m2": 1.156, "perfect_crystal's_ballistic_conductance_per_fOhm_m2": 2.37, "percent_of_channels_reflected": 51.1, "program's_estimate_of_the_k_sum's_error_in_the_conductance_percent": 0.9}, "PBEsol": {"specific_resistance_fOhm_m2": 0.452, "conductance_per_fOhm_m2": 1.141, "perfect_crystal's_ballistic_conductance_per_fOhm_m2": 2.36, "percent_of_channels_reflected": 51.6, "program's_estimate_of_the_k_sum's_error_in_the_conductance_percent": 0.8}, "LAK": {"specific_resistance_fOhm_m2": 0.431, "conductance_per_fOhm_m2": 1.177, "perfect_crystal's_ballistic_conductance_per_fOhm_m2": 2.39, "percent_of_channels_reflected": 50.8, "program's_estimate_of_the_k_sum's_error_in_the_conductance_percent": 0.8}}, "clean_boundary's_specific_resistance_fOhm_m2": {"r²SCAN": 0.41, "PBEsol": 0.419, "LAK": 0.399}, "added_resistance_fOhm_m2": {"r²SCAN": 0.033, "PBEsol": 0.033, "LAK": 0.032}, "added_as_percent_of_the_clean": {"r²SCAN": 8, "PBEsol": 8, "LAK": 8}, "agreement": "All 3 methods with a value have it raise the resistance, by 8%.", "in_r²SCAN": {"guest's_neighbours_within_1.25_times_its_shortest_bonds_A": {"Rh": [2.53, 2.56, 2.56, 2.66, 2.66, 2.77, 2.77, 2.82, 2.82, 2.84], "Ru": [2.69, 2.69]}, "widening_over_the_clean_boundary_A": -0.02, "grains'_slide_from_the_start_A": 0.06, "largest_change_in_a_distance_under_3.5_A_from_the_start_A": 0.07, "guest's_Bader_charge_e": 0.22}, "notes_on_the_results": {"doubts": ["In r²SCAN and PBEsol and LAK this cell or the clean one lacks the second, refined self-consistent run, so their difference is less sure."]}}], "the_boundary": {"about": "In r²SCAN, for the clean boundary in the periodic bicrystal. A bond joins atoms within 3.24 Å. An atom is disturbed if its neighbours lie, as a root mean square, over a tenth of the shortest bond from their places in either grain.", "lattice_constants_A": [3.801, 3.801, 3.801], "energy_J_m2": 1.258, "excess_volume_A3_per_A2": 0.16, "repeat's_area_A2": 30.6, "the_boundary's_plane_is": "a glide plane", "disturbed_atoms_per_nm2": 45.7, "net_bonds_missing_per_nm2": 6.5, "shortest_distances_A": {"bicrystal": {"Rh–Rh": 2.57}, "bulk": {"Rh–Rh": 2.69}}}, "structure_at_3.26_guests_per_nm2": {"guest's_place_among_the_atoms_between_counted_from_0": 24, "repeat_in_the_plane_A": [[2.6874, 0.0, 0.0], [0.0, 11.4019, 0.0]], "lower_crystal": {"fills_the_heights_below_A": 0.081, "vectors_A": [[-2.6874, 0.0, 0.0], [0.0, -11.4019, 0.0], [1.3437, -4.4341, 0.4479]], "atoms_A": [["Rh", 2.015, 2.849, 6.127]]}, "atoms_between_A": [["Rh", 0.672, 3.481, 0.299], ["Rh", 2.015, 10.452, 0.765], ["Rh", 0.672, 6.016, 1.187], ["Rh", 2.015, 1.585, 1.652], ["Rh", 0.672, 8.555, 2.101], ["Rh", 2.015, 4.112, 2.527], ["Rh", 0.672, 11.099, 3.017], ["Rh", 2.015, 6.644, 3.414], ["Rh", 0.672, 2.223, 3.898], ["Rh", 2.015, 9.193, 4.335], ["Rh", 0.672, 4.737, 4.756], ["Rh", 2.015, 0.344, 5.275], ["Rh", 0.672, 7.274, 5.635], ["Rh", 2.015, 2.836, 6.163], ["Rh", 0.672, 9.858, 6.565], ["Rh", 2.015, 5.35, 6.969], ["Rh", 0.672, 0.962, 7.572], ["Rh", 2.015, 7.953, 7.823], ["Rh", 0.672, 3.427, 8.413], ["Rh", 2.015, 10.494, 8.877], ["Rh", 0.672, 6.051, 9.077], ["Rh", 0.672, 8.507, 10.022], ["Rh", 2.015, 1.537, 10.076], ["Rh", 2.015, 4.334, 10.52], ["Ru", 0.672, 10.771, 11.155], ["Rh", 0.672, 6.437, 11.595], ["Rh", 0.672, 2.925, 12.208], ["Rh", 2.016, 8.58, 12.318], ["Rh", 2.015, 0.77, 12.829], ["Rh", 2.016, 5.16, 13.375], ["Rh", 0.672, 10.108, 13.921], ["Rh", 0.672, 7.341, 14.512], ["Rh", 2.016, 2.852, 14.485], ["Rh", 2.016, 0.424, 15.386], ["Rh", 0.672, 4.835, 15.67], ["Rh", 2.016, 9.201, 16.057], ["Rh", 0.672, 2.301, 16.677], ["Rh", 2.016, 6.727, 16.931], ["Rh", 0.672, 11.111, 17.51], ["Rh", 2.016, 4.215, 17.935], ["Rh", 0.672, 8.604, 18.329], ["Rh", 2.015, 1.634, 18.863], ["Rh", 0.672, 6.106, 19.228], ["Rh", 2.016, 10.503, 19.727], ["Rh", 0.672, 3.552, 20.164], ["Rh", 2.015, 7.987, 20.59], ["Rh", 0.672, 1.004, 21.08], ["Rh", 2.015, 5.457, 21.481], ["Rh", 0.672, 9.874, 21.961], ["Rh", 2.015, 2.913, 22.399], ["Rh", 0.672, 7.347, 22.838], ["Rh", 2.015, 0.374, 23.306], ["Rh", 0.672, 4.812, 23.73], ["Rh", 2.015, 9.241, 24.192]], "upper_crystal": {"fills_the_heights_above_A": 24.414, "vectors_A": [[2.6874, 0.0, 0.0], [0.0, 11.4019, 0.0], [-1.3437, 4.4341, 0.4479]], "atoms_A": [["Rh", 0.672, 8.609, 18.367]]}}, "run_times": ["r²SCAN relaxation between two leads, in our DFT code (86 atoms): 10 s on one H200.", "r²SCAN relaxation of a bicrystal and its third vector, in our DFT code, 2 runs (216 atoms): 97 to 537 s each on 32 vCPUs (AMD EPYC).", "r²SCAN relaxation between two leads, in our DFT code, in which at least one calculation stopped for want of memory: 1,054 s on 32 vCPUs (Intel Xeon).", "r²SCAN relaxation between two leads, in our DFT code (344 atoms): 55 s on one H100.", "r²SCAN transmission in our DFT code (480 atoms): 1,306 s on one H100.", "PBEsol transmission in our DFT code (480 atoms): 1,180 s on one H100.", "LAK transmission in our DFT code (480 atoms): 3,366 s on one H100.", "r²SCAN transmission in our DFT code, 2 runs (120 atoms): 892 to 2,665 s each on 32 vCPUs (AMD EPYC 9755, Intel Xeon).", "PBEsol transmission in our DFT code, 2 runs (120 atoms): 817 to 2,847 s each on 32 vCPUs (AMD EPYC 9755, Intel Xeon).", "LAK transmission in our DFT code, 2 runs (120 atoms): 1,144 to 2,501 s each on 32 vCPUs (AMD EPYC, AMD EPYC 9755).", "r²SCAN relaxation of a bicrystal and its third vector, in our DFT code, 2 runs (54 atoms): 46 to 111 s each on 16 vCPUs (Intel Xeon).", "r²SCAN relaxation between two leads, in our DFT code (86 atoms): 137 s on 32 vCPUs (AMD EPYC)."]}